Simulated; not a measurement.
{"material": "amorphous SmYO₃ on GaN", "family": "amorphous insulators on GaN and silicon carbide", "design": {"channel": "GaN", "host": "Sm", "guest": "Y", "share": 0.5, "nitrogen": 0}, "what": "one periodic stack of partly crystallised SmYO₃ and GaN(0001), with two interfaces", "formula": "Ga120Sm20Y20H18N120O69", "method": "Quenched from the melt with the learned potential PET-MAD, and partly relaxed in r²SCAN (our DFT code) with the channel's inner planes held. The barriers use this stack's line-up, HSE06 edges for the channel, and dielectric-dependent PBE0 edges for the vibrating glass. The channel is two mirrored halves, whose backs are capped with hydrogen and face each other across a gap.", "check_against_measurements": {"summary": "Barriers for holes were compared with 18 photoemission values from three groups, mostly of simple oxides on GaN. A change of insulator within one group's values was 0.63 eV off, against 1.03 eV for predicting no change, but among the metal oxides alone it was hardly better than predicting no change. Barriers for electrons failed the same check (1.6 eV off, no better than no change), and oxynitrides, the interface's own dipole and the other properties are unchecked.", "properties": {"barrier for holes": {"bar": "missed, with an error in a change of 0.63 eV, where 0.5 was allowed and predicting no change gives 1.03", "least_change_taken_as_resolved": "0.65 eV"}}, "failed": {"barrier for electrons": "an error in a change of 1.63 eV, against a bar of 0.50 and 1.60 for predicting no change"}}, "known_limit": "Against 12 measured cases on GaN and SiC, ten of this method's conduction edges were within about 0.8 eV, as often high as low. MgO's was about 3 eV too low, and that of an oxide of Al and Ti 1.5 eV too high. So a change in the barrier for electrons between insulators was no better than predicting none. Where our DFT code holds a lanthanide's 4f shell in the core, it uses pslibrary's PAW files with an added f projector. That projector was set by agreement with VASP, so a repeat in VASP isn't wholly independent.", "caveats": ["The learned potential treated Sm as Y. DFT has Sm with its 4f shell in the core, so the edges leave out any 4f levels.", "By our own rule, a cell is partly crystallised if its cations' strongest Bragg peak is over half a perfect crystal's. Glassy ones have 0.15 to 0.4 of it, and some lie between.", "The hybrid's gaps of these glasses can miss those of real films by about 2 eV either way. Silica's is 9.9 eV against a measured 8.9 (Afanas'ev and Stesmans, 2000), and MgO's barriers on GaN are 2.3 eV for holes and 0.1 for electrons, against a measured 1.2 and 2.8 (Supardan and colleagues, 2019)."], "quench_ps": 13.8, "partly_crystallised": true, "strongest_bragg_peak_of_the_cations": 0.502, "barriers_ev": {"electrons": 1.523, "holes": 0.748}, "r2scan_gap_at_one_k_point_ev": 2.302, "largest_force_left_ev_angstrom": 0.559, "structure_from_learned_potential": {"lattice_angstrom": [[9.567, 5.524, 0.0], [-9.567, 5.524, 0.0], [0.0, 0.0, 45.914]], "sites_fractional": [["Ga", 0.0071, 0.5098, 0.613], ["Ga", 0.1769, 0.8434, 0.6093], ["Ga", 0.004, 0.0046, 0.6026], ["Ga", 0.1684, 0.3368, 0.6118], ["Ga", 0.3395, 0.6626, 0.6114], ["Ga", 0.3393, 0.1762, 0.6121], ["Ga", 0.5149, 0.5106, 0.6101], ["Ga", 0.6708, 0.843, 0.6139], ["Ga", 0.4996, 0.0022, 0.6148], ["Ga", 0.6702, 0.3368, 0.6039], ["Ga", 0.8386, 0.6802, 0.6148], ["Ga", 0.8344, 0.1781, 0.6127], ["N", 0.1741, 0.6719, 0.5975], ["N", 0.3426, 0.0118, 0.5968], ["N", 0.1709, 0.1719, 0.5966], ["N", 0.3388, 0.4955, 0.5963], ["N", 0.5031, 0.8388, 0.5984], ["N", 0.5049, 0.3386, 0.5957], ["N", 0.6775, 0.682, 0.5974], ["N", 0.8381, 0.0112, 0.598], ["N", 0.6648, 0.1663, 0.5969], ["N", 0.8375, 0.5094, 0.5991], ["N", 0.0042, 0.8369, 0.5962], ["N", 0.0033, 0.3412, 0.5977], ["Ga", 0.1681, 0.6668, 0.5549], ["Ga", 0.3359, 0.0022, 0.5548], ["Ga", 0.1693, 0.1695, 0.5536], ["Ga", 0.3339, 0.4993, 0.5544], ["Ga", 0.5, 0.8341, 0.5557], ["Ga", 0.4989, 0.3338, 0.5535], ["Ga", 0.6687, 0.6695, 0.5551], ["Ga", 0.8311, 0.0008, 0.5543], ["Ga", 0.6654, 0.1641, 0.5541], ["Ga", 0.8359, 0.5032, 0.5547], ["Ga", 0.0001, 0.8315, 0.5536], ["Ga", 0.0005, 0.3344, 0.5552], ["N", 0.0, 0.5, 0.5406], ["N", 0.1667, 0.8333, 0.5406], ["N", 0.0, 0.0, 0.5406], ["N", 0.1667, 0.3333, 0.5406], ["N", 0.3333, 0.6667, 0.5406], ["N", 0.3333, 0.1667, 0.5406], ["N", 0.5, 0.5, 0.5406], ["N", 0.6667, 0.8333, 0.5406], ["N", 0.5, 0.0, 0.5406], ["N", 0.6667, 0.3333, 0.5406], ["N", 0.8333, 0.6667, 0.5406], ["N", 0.8333, 0.1667, 0.5406], ["Ga", 0.0, 0.5, 0.498], ["Ga", 0.1667, 0.8333, 0.498], ["Ga", 0.0, 0.0, 0.498], ["Ga", 0.1667, 0.3333, 0.498], ["Ga", 0.3333, 0.6667, 0.498], ["Ga", 0.3333, 0.1667, 0.498], ["Ga", 0.5, 0.5, 0.498], ["Ga", 0.6667, 0.8333, 0.498], ["Ga", 0.5, 0.0, 0.498], ["Ga", 0.6667, 0.3333, 0.498], ["Ga", 0.8333, 0.6667, 0.498], ["Ga", 0.8333, 0.1667, 0.498], ["N", 0.1667, 0.6667, 0.484], ["N", 0.3333, 1.0, 0.484], ["N", 0.1667, 0.1667, 0.484], ["N", 0.3333, 0.5, 0.484], ["N", 0.5, 0.8333, 0.484], ["N", 0.5, 0.3333, 0.484], ["N", 0.6667, 0.6667, 0.484], ["N", 0.8333, 1.0, 0.484], ["N", 0.6667, 0.1667, 0.484], ["N", 0.8333, 0.5, 0.484], ["N", 0.0, 0.8333, 0.484], ["N", 1.0, 0.3333, 0.484], ["Ga", 0.1667, 0.6667, 0.4414], ["Ga", 0.3333, 1.0, 0.4414], ["Ga", 0.1667, 0.1667, 0.4414], ["Ga", 0.3333, 0.5, 0.4414], ["Ga", 0.5, 0.8333, 0.4414], ["Ga", 0.5, 0.3333, 0.4414], ["Ga", 0.6667, 0.6667, 0.4414], ["Ga", 0.8333, 1.0, 0.4414], ["Ga", 0.6667, 0.1667, 0.4414], ["Ga", 0.8333, 0.5, 0.4414], ["Ga", 0.0, 0.8333, 0.4414], ["Ga", 1.0, 0.3333, 0.4414], ["N", 0.0, 0.5, 0.4275], ["N", 0.1667, 0.8333, 0.4275], ["N", 0.0, 0.0, 0.4275], ["N", 0.1667, 0.3333, 0.4275], ["N", 0.3333, 0.6667, 0.4275], ["N", 0.3333, 0.1667, 0.4275], ["N", 0.5, 0.5, 0.4275], ["N", 0.6667, 0.8333, 0.4275], ["N", 0.5, 0.0, 0.4275], ["N", 0.6667, 0.3333, 0.4275], ["N", 0.8333, 0.6667, 0.4275], ["N", 0.8333, 0.1667, 0.4275], ["Ga", 0.0, 0.5, 0.3848], ["Ga", 0.1667, 0.8333, 0.3848], ["Ga", 0.0, 0.0, 0.3848], ["Ga", 0.1667, 0.3333, 0.3848], ["Ga", 0.3333, 0.6667, 0.3848], ["Ga", 0.3333, 0.1667, 0.3848], ["Ga", 0.5, 0.5, 0.3848], ["Ga", 0.6667, 0.8333, 0.3848], ["Ga", 0.5, 0.0, 0.3848], ["Ga", 0.6667, 0.3333, 0.3848], ["Ga", 0.8333, 0.6667, 0.3848], ["Ga", 0.8333, 0.1667, 0.3848], ["N", 0.1667, 0.6667, 0.3709], ["N", 0.3333, 1.0, 0.3709], ["N", 0.1667, 0.1667, 0.3709], ["N", 0.3333, 0.5, 0.3709], ["N", 0.5, 0.8333, 0.3709], ["N", 0.5, 0.3333, 0.3709], ["N", 0.6667, 0.6667, 0.3709], ["N", 0.8333, 1.0, 0.3709], ["N", 0.6667, 0.1667, 0.3709], ["N", 0.8333, 0.5, 0.3709], ["N", 0.0, 0.8333, 0.3709], ["N", 1.0, 0.3333, 0.3709], ["H", 0.3333, 1.0, 0.3487], ["H", 0.1667, 0.1667, 0.3487], ["H", 0.3333, 0.5, 0.3487], ["H", 0.5, 0.8333, 0.3487], ["H", 0.6667, 0.6667, 0.3487], ["H", 0.6667, 0.1667, 0.3487], ["H", 0.8333, 0.5, 0.3487], ["H", 0.0, 0.8333, 0.3487], ["H", 1.0, 0.3333, 0.3487], ["Ga", 0.991, 0.4879, 0.9988], ["Ga", 0.159, 0.8226, 0.9967], ["Ga", 0.9993, 0.9965, 0.9979], ["Ga", 0.1647, 0.3267, 0.0015], ["Ga", 0.3323, 0.6719, 0.0007], ["Ga", 0.3283, 0.1558, 0.9986], ["Ga", 0.4948, 0.4957, 0.9989], ["Ga", 0.6608, 0.8262, 0.0005], ["Ga", 0.5038, 0.9996, 0.9968], ["Ga", 0.6634, 0.337, 0.0], ["Ga", 0.8303, 0.6625, 0.0022], ["Ga", 0.8315, 0.1626, 0.0086], ["N", 0.1579, 0.6579, 0.0131], ["N", 0.3317, 0.9897, 0.0118], ["N", 0.1645, 0.1596, 0.0137], ["N", 0.3296, 0.5, 0.0136], ["N", 0.5005, 0.8359, 0.0144], ["N", 0.4924, 0.3272, 0.0136], ["N", 0.6608, 0.6603, 0.0145], ["N", 0.8317, 0.9947, 0.0139], ["N", 0.6656, 0.1681, 0.0136], ["N", 0.8308, 0.4958, 0.015], ["N", 0.9997, 0.8327, 0.0135], ["N", 0.9992, 0.3288, 0.0153], ["Ga", 0.1654, 0.6661, 0.0558], ["Ga", 0.3327, 0.9978, 0.0551], ["Ga", 0.1667, 0.1652, 0.0562], ["Ga", 0.3339, 0.5009, 0.0562], ["Ga", 0.5002, 0.8344, 0.0565], ["Ga", 0.4983, 0.3325, 0.0561], ["Ga", 0.6654, 0.6651, 0.0566], ["Ga", 0.8338, 0.9971, 0.0572], ["Ga", 0.6639, 0.1666, 0.0571], ["Ga", 0.8333, 0.4993, 0.0568], ["Ga", 0.0012, 0.8338, 0.056], ["Ga", 0.002, 0.3354, 0.0578], ["N", 0.0, 0.5, 0.0705], ["N", 0.1667, 0.8333, 0.0705], ["N", 0.0, 0.0, 0.0705], ["N", 0.1667, 0.3333, 0.0705], ["N", 0.3333, 0.6667, 0.0705], ["N", 0.3333, 0.1667, 0.0705], ["N", 0.5, 0.5, 0.0705], ["N", 0.6667, 0.8333, 0.0705], ["N", 0.5, 0.0, 0.0705], ["N", 0.6667, 0.3333, 0.0705], ["N", 0.8333, 0.6667, 0.0705], ["N", 0.8333, 0.1667, 0.0705], ["Ga", 0.0, 0.5, 0.1131], ["Ga", 0.1667, 0.8333, 0.1131], ["Ga", 0.0, 0.0, 0.1131], ["Ga", 0.1667, 0.3333, 0.1131], ["Ga", 0.3333, 0.6667, 0.1131], ["Ga", 0.3333, 0.1667, 0.1131], ["Ga", 0.5, 0.5, 0.1131], ["Ga", 0.6667, 0.8333, 0.1131], ["Ga", 0.5, 0.0, 0.1131], ["Ga", 0.6667, 0.3333, 0.1131], ["Ga", 0.8333, 0.6667, 0.1131], ["Ga", 0.8333, 0.1667, 0.1131], ["N", 0.1667, 0.6667, 0.1271], ["N", 0.3333, 1.0, 0.1271], ["N", 0.1667, 0.1667, 0.1271], ["N", 0.3333, 0.5, 0.1271], ["N", 0.5, 0.8333, 0.1271], ["N", 0.5, 0.3333, 0.1271], ["N", 0.6667, 0.6667, 0.1271], ["N", 0.8333, 1.0, 0.1271], ["N", 0.6667, 0.1667, 0.1271], ["N", 0.8333, 0.5, 0.1271], ["N", 0.0, 0.8333, 0.1271], ["N", 1.0, 0.3333, 0.1271], ["Ga", 0.1667, 0.6667, 0.1697], ["Ga", 0.3333, 1.0, 0.1697], ["Ga", 0.1667, 0.1667, 0.1697], ["Ga", 0.3333, 0.5, 0.1697], ["Ga", 0.5, 0.8333, 0.1697], ["Ga", 0.5, 0.3333, 0.1697], ["Ga", 0.6667, 0.6667, 0.1697], ["Ga", 0.8333, 1.0, 0.1697], ["Ga", 0.6667, 0.1667, 0.1697], ["Ga", 0.8333, 0.5, 0.1697], ["Ga", 0.0, 0.8333, 0.1697], ["Ga", 1.0, 0.3333, 0.1697], ["N", 0.0, 0.5, 0.1836], ["N", 0.1667, 0.8333, 0.1836], ["N", 0.0, 0.0, 0.1836], ["N", 0.1667, 0.3333, 0.1836], ["N", 0.3333, 0.6667, 0.1836], ["N", 0.3333, 0.1667, 0.1836], ["N", 0.5, 0.5, 0.1836], ["N", 0.6667, 0.8333, 0.1836], ["N", 0.5, 0.0, 0.1836], ["N", 0.6667, 0.3333, 0.1836], ["N", 0.8333, 0.6667, 0.1836], ["N", 0.8333, 0.1667, 0.1836], ["Ga", 0.0, 0.5, 0.2263], ["Ga", 0.1667, 0.8333, 0.2263], ["Ga", 0.0, 0.0, 0.2263], ["Ga", 0.1667, 0.3333, 0.2263], ["Ga", 0.3333, 0.6667, 0.2263], ["Ga", 0.3333, 0.1667, 0.2263], ["Ga", 0.5, 0.5, 0.2263], ["Ga", 0.6667, 0.8333, 0.2263], ["Ga", 0.5, 0.0, 0.2263], ["Ga", 0.6667, 0.3333, 0.2263], ["Ga", 0.8333, 0.6667, 0.2263], ["Ga", 0.8333, 0.1667, 0.2263], ["N", 0.1667, 0.6667, 0.2402], ["N", 0.3333, 1.0, 0.2402], ["N", 0.1667, 0.1667, 0.2402], ["N", 0.3333, 0.5, 0.2402], ["N", 0.5, 0.8333, 0.2402], ["N", 0.5, 0.3333, 0.2402], ["N", 0.6667, 0.6667, 0.2402], ["N", 0.8333, 1.0, 0.2402], ["N", 0.6667, 0.1667, 0.2402], ["N", 0.8333, 0.5, 0.2402], ["N", 0.0, 0.8333, 0.2402], ["N", 1.0, 0.3333, 0.2402], ["H", 0.3333, 1.0, 0.2624], ["H", 0.1667, 0.1667, 0.2624], ["H", 0.3333, 0.5, 0.2624], ["H", 0.5, 0.8333, 0.2624], ["H", 0.6667, 0.6667, 0.2624], ["H", 0.6667, 0.1667, 0.2624], ["H", 0.8333, 0.5, 0.2624], ["H", 0.0, 0.8333, 0.2624], ["H", 1.0, 0.3333, 0.2624], ["O", 0.8272, 0.6558, 0.9628], ["Y", 1.0, 0.345, 0.6763], ["O", 0.8672, 0.1597, 0.914], ["O", 0.7837, 0.6388, 0.9036], ["O", 0.9721, 0.6998, 0.817], ["O", 0.6595, 0.8182, 0.9611], ["O", 0.3477, 0.6999, 0.9608], ["Y", 0.6437, 0.4753, 0.8006], ["Sm", 0.7258, 0.1817, 0.8051], ["O", 0.89, 0.1303, 0.7], ["Y", 0.9562, 0.3285, 0.8794], ["Y", 0.089, 0.9835, 0.7473], ["Sm", 0.5983, 0.6451, 0.8772], ["O", 0.8309, 0.4081, 0.9023], ["O", 0.3848, 0.5801, 0.7076], ["O", 0.8258, 0.0157, 0.813], ["O", 0.0337, 0.4194, 0.7245], ["O", 0.2879, 0.981, 0.7655], ["O", 0.4967, 0.3965, 0.7029], ["O", 0.5657, 0.5112, 0.648], ["O", 0.5516, 0.8585, 0.8537], ["Sm", 0.4905, 0.9673, 0.7501], ["O", 0.088, 0.1704, 0.7598], ["Y", 0.9246, 0.2069, 0.7446], ["O", 0.0767, 0.8348, 0.8956], ["O", 0.3154, 0.1295, 0.9586], ["O", 0.1522, 0.3221, 0.652], ["Y", 0.5228, 0.8442, 0.9297], ["Sm", 0.8602, 0.9091, 0.6838], ["O", 0.0918, 0.9828, 0.802], ["Sm", 0.0745, 0.7185, 0.6789], ["O", 0.6941, 0.7237, 0.7005], ["Y", 0.6693, 0.1268, 0.6889], ["O", 0.946, 0.4387, 0.9602], ["O", 0.0469, 0.5428, 0.8601], ["O", 0.3636, 0.6236, 0.6485], ["O", 0.8027, 0.4139, 0.7939], ["Sm", 0.9394, 0.5988, 0.9344], ["Y", 0.1232, 0.0113, 0.8612], ["Sm", 0.3634, 0.1392, 0.8054], ["Sm", 0.4694, 0.3078, 0.9344], ["O", 0.4655, 0.3119, 0.7779], ["O", 0.8142, 0.2222, 0.6501], ["O", 0.8918, 0.8619, 0.8543], ["O", 0.8607, 0.8618, 0.7557], ["O", 0.556, 0.2385, 0.8327], ["O", 0.5408, 0.1787, 0.9037], ["Y", 0.1901, 0.8264, 0.8008], ["Y", 0.0217, 0.5155, 0.8103], ["O", 0.2619, 0.6912, 0.8213], ["O", 0.1636, 0.3966, 0.9012], ["Sm", 0.9221, 0.6754, 0.8647], ["O", 0.4244, 0.6432, 0.9047], ["O", 0.8736, 0.7206, 0.654], ["O", 0.9748, 0.3068, 0.797], ["Sm", 0.2996, 0.5102, 0.9403], ["Y", 0.7272, 0.2265, 0.935], ["Sm", 0.6363, 0.7009, 0.7457], ["Y", 0.2909, 0.6677, 0.8696], ["O", 0.193, 0.8778, 0.6478], ["O", 0.6935, 0.8827, 0.6529], ["O", 0.6961, 0.5315, 0.7524], ["O", 0.6467, 0.3365, 0.9602], ["Y", 0.86, 0.8314, 0.8046], ["O", 0.0965, 0.6344, 0.7689], ["O", 0.0258, 0.173, 0.8606], ["Y", 0.3705, 0.4303, 0.6721], ["O", 0.9848, 0.9943, 0.9574], ["O", 0.3455, 0.2103, 0.651], ["O", 0.4458, 0.7458, 0.7622], ["O", 0.2824, 0.9664, 0.842], ["O", 0.4732, 0.1001, 0.7135], ["Sm", 0.8151, 0.8088, 0.9351], ["O", 0.0172, 0.5293, 0.6531], ["O", 0.9195, 0.6523, 0.7111], ["O", 0.6331, 0.6804, 0.7968], ["Sm", 0.4788, 0.7792, 0.6811], ["O", 0.5524, 0.0252, 0.9575], ["Y", 0.4913, 0.0225, 0.8597], ["O", 0.5067, 0.9857, 0.8025], ["Sm", 0.8863, 0.5076, 0.7437], ["O", 0.3955, 0.5589, 0.8482], ["O", 0.1334, 0.7928, 0.9567], ["O", 0.7024, 0.8542, 0.9014], ["Sm", 0.2472, 0.6135, 0.7356], ["O", 0.6035, 0.9335, 0.7141], ["Sm", 0.6472, 0.3582, 0.8728], ["Y", 0.5488, 0.3029, 0.735], ["O", 0.4912, 0.4142, 0.8912], ["O", 0.7065, 0.1581, 0.7571], ["Sm", 0.2557, 0.9537, 0.9249], ["O", 0.7475, 0.1784, 0.8562], ["O", 0.3708, 0.8718, 0.8974], ["O", 0.2581, 0.2199, 0.8327], ["O", 0.4963, 0.0047, 0.6555], ["Sm", 0.3165, 0.0426, 0.6785], ["Y", 0.7929, 0.9988, 0.8628], ["Sm", 0.0595, 0.1732, 0.8081], ["O", 0.1478, 0.3156, 0.9619], ["Sm", 0.7145, 0.5457, 0.6851], ["O", 0.7419, 0.3558, 0.7071], ["Y", 0.4826, 0.7575, 0.8101], ["Y", 0.2913, 0.3509, 0.8696], ["O", 0.2237, 0.1439, 0.9007], ["Y", 0.0633, 0.1713, 0.9275], ["O", 0.4607, 0.4729, 0.9592], ["O", 0.2724, 0.7689, 0.7041], ["O", 0.7022, 0.5485, 0.8472], ["O", 0.1001, 0.969, 0.6996]]}, "structure_after_r2scan": {"lattice_angstrom": [[9.567, 5.524, 0.0], [-9.567, 5.524, 0.0], [0.0, 0.0, 45.914]], "sites_fractional": [["Ga", 0.999, 0.5046, 0.6127], ["Ga", 0.1702, 0.8415, 0.61], ["Ga", 0.0007, 0.0045, 0.6027], ["Ga", 0.1626, 0.3358, 0.6124], ["Ga", 0.3274, 0.6645, 0.6127], ["Ga", 0.3326, 0.1726, 0.6094], ["Ga", 0.5034, 0.5096, 0.6118], ["Ga", 0.6669, 0.8401, 0.6133], ["Ga", 0.4955, 0.0011, 0.6134], ["Ga", 0.6658, 0.3335, 0.6032], ["Ga", 0.834, 0.6762, 0.6127], ["Ga", 0.8292, 0.1729, 0.6112], ["N", 0.1636, 0.67, 0.5972], ["N", 0.3359, 0.0078, 0.5962], ["N", 0.1654, 0.1726, 0.5957], ["N", 0.3318, 0.499, 0.5975], ["N", 0.4976, 0.835, 0.5985], ["N", 0.5021, 0.3411, 0.5965], ["N", 0.669, 0.6755, 0.5974], ["N", 0.8331, 0.0066, 0.5972], ["N", 0.661, 0.1647, 0.5957], ["N", 0.8321, 0.5056, 0.5978], ["N", 0.0002, 0.8369, 0.596], ["N", 0.9981, 0.3383, 0.5973], ["Ga", 0.1669, 0.6667, 0.5551], ["Ga", 0.3346, 0.0008, 0.5545], ["Ga", 0.1681, 0.1696, 0.5534], ["Ga", 0.333, 0.5001, 0.5553], ["Ga", 0.4991, 0.8331, 0.5559], ["Ga", 0.4991, 0.3351, 0.5538], ["Ga", 0.6669, 0.6681, 0.5553], ["Ga", 0.8307, 0.0002, 0.5541], ["Ga", 0.6651, 0.164, 0.5537], ["Ga", 0.8356, 0.5028, 0.5544], ["Ga", 0.0001, 0.8318, 0.5536], ["Ga", 0.0004, 0.3345, 0.5552], ["N", 0.0, 0.5, 0.5406], ["N", 0.1667, 0.8333, 0.5406], ["N", 0.0, 0.0, 0.5406], ["N", 0.1667, 0.3333, 0.5406], ["N", 0.3333, 0.6667, 0.5406], ["N", 0.3333, 0.1667, 0.5406], ["N", 0.5, 0.5, 0.5406], ["N", 0.6667, 0.8333, 0.5406], ["N", 0.5, 0.0, 0.5406], ["N", 0.6667, 0.3333, 0.5406], ["N", 0.8333, 0.6667, 0.5406], ["N", 0.8333, 0.1667, 0.5406], ["Ga", 0.0, 0.5, 0.498], ["Ga", 0.1667, 0.8333, 0.498], ["Ga", 0.0, 0.0, 0.498], ["Ga", 0.1667, 0.3333, 0.498], ["Ga", 0.3333, 0.6667, 0.498], ["Ga", 0.3333, 0.1667, 0.498], ["Ga", 0.5, 0.5, 0.498], ["Ga", 0.6667, 0.8333, 0.498], ["Ga", 0.5, 0.0, 0.498], ["Ga", 0.6667, 0.3333, 0.498], ["Ga", 0.8333, 0.6667, 0.498], ["Ga", 0.8333, 0.1667, 0.498], ["N", 0.1667, 0.6667, 0.484], ["N", 0.3333, 1.0, 0.484], ["N", 0.1667, 0.1667, 0.484], ["N", 0.3333, 0.5, 0.484], ["N", 0.5, 0.8333, 0.484], ["N", 0.5, 0.3333, 0.484], ["N", 0.6667, 0.6667, 0.484], ["N", 0.8333, 1.0, 0.484], ["N", 0.6667, 0.1667, 0.484], ["N", 0.8333, 0.5, 0.484], ["N", 0.0, 0.8333, 0.484], ["N", 1.0, 0.3333, 0.484], ["Ga", 0.1667, 0.6667, 0.4414], ["Ga", 0.3333, 1.0, 0.4414], ["Ga", 0.1667, 0.1667, 0.4414], ["Ga", 0.3333, 0.5, 0.4414], ["Ga", 0.5, 0.8333, 0.4414], ["Ga", 0.5, 0.3333, 0.4414], ["Ga", 0.6667, 0.6667, 0.4414], ["Ga", 0.8333, 1.0, 0.4414], ["Ga", 0.6667, 0.1667, 0.4414], ["Ga", 0.8333, 0.5, 0.4414], ["Ga", 0.0, 0.8333, 0.4414], ["Ga", 1.0, 0.3333, 0.4414], ["N", 0.0, 0.5, 0.4275], ["N", 0.1667, 0.8333, 0.4275], ["N", 0.0, 0.0, 0.4275], ["N", 0.1667, 0.3333, 0.4275], ["N", 0.3333, 0.6667, 0.4275], ["N", 0.3333, 0.1667, 0.4275], ["N", 0.5, 0.5, 0.4275], ["N", 0.6667, 0.8333, 0.4275], ["N", 0.5, 0.0, 0.4275], ["N", 0.6667, 0.3333, 0.4275], ["N", 0.8333, 0.6667, 0.4275], ["N", 0.8333, 0.1667, 0.4275], ["Ga", 0.0, 0.5, 0.3848], ["Ga", 0.1667, 0.8333, 0.3848], ["Ga", 0.0, 0.0, 0.3848], ["Ga", 0.1667, 0.3333, 0.3848], ["Ga", 0.3333, 0.6667, 0.3848], ["Ga", 0.3333, 0.1667, 0.3848], ["Ga", 0.5, 0.5, 0.3848], ["Ga", 0.6667, 0.8333, 0.3848], ["Ga", 0.5, 0.0, 0.3848], ["Ga", 0.6667, 0.3333, 0.3848], ["Ga", 0.8333, 0.6667, 0.3848], ["Ga", 0.8333, 0.1667, 0.3848], ["N", 0.1667, 0.6667, 0.3709], ["N", 0.3333, 1.0, 0.3709], ["N", 0.1667, 0.1667, 0.3709], ["N", 0.3333, 0.5, 0.3709], ["N", 0.5, 0.8333, 0.3709], ["N", 0.5, 0.3333, 0.3709], ["N", 0.6667, 0.6667, 0.3709], ["N", 0.8333, 1.0, 0.3709], ["N", 0.6667, 0.1667, 0.3709], ["N", 0.8333, 0.5, 0.3709], ["N", 0.0, 0.8333, 0.3709], ["N", 1.0, 0.3333, 0.3709], ["H", 0.3333, 1.0, 0.3487], ["H", 0.1667, 0.1667, 0.3487], ["H", 0.3333, 0.5, 0.3487], ["H", 0.5, 0.8333, 0.3487], ["H", 0.6667, 0.6667, 0.3487], ["H", 0.6667, 0.1667, 0.3487], ["H", 0.8333, 0.5, 0.3487], ["H", 0.0, 0.8333, 0.3487], ["H", 1.0, 0.3333, 0.3487], ["Ga", 0.0064, 0.4958, 1.0], ["Ga", 0.1605, 0.8238, 0.9975], ["Ga", 0.0017, 0.9945, 0.9988], ["Ga", 0.165, 0.3216, 0.0028], ["Ga", 0.3358, 0.6738, 0.0021], ["Ga", 0.3343, 0.1604, 0.9973], ["Ga", 0.4934, 0.5006, 0.0004], ["Ga", 0.6645, 0.828, 0.0002], ["Ga", 0.4996, 0.9939, 0.9972], ["Ga", 0.6717, 0.3356, 0.0], ["Ga", 0.8305, 0.6613, 0.0026], ["Ga", 0.8332, 0.1623, 0.0083], ["N", 0.1652, 0.6646, 0.0148], ["N", 0.3325, 0.9928, 0.0119], ["N", 0.1688, 0.157, 0.0144], ["N", 0.3264, 0.4982, 0.0147], ["N", 0.5048, 0.8365, 0.0151], ["N", 0.5004, 0.3321, 0.0126], ["N", 0.6625, 0.662, 0.015], ["N", 0.8348, 0.9957, 0.0141], ["N", 0.6651, 0.1637, 0.0134], ["N", 0.8388, 0.4962, 0.0146], ["N", 0.9988, 0.8299, 0.0142], ["N", 0.0004, 0.3283, 0.0155], ["Ga", 0.1663, 0.6673, 0.0565], ["Ga", 0.3327, 0.9985, 0.0549], ["Ga", 0.1674, 0.1643, 0.0565], ["Ga", 0.333, 0.5006, 0.0568], ["Ga", 0.5009, 0.8346, 0.0567], ["Ga", 0.4992, 0.3329, 0.0556], ["Ga", 0.6657, 0.6658, 0.0569], ["Ga", 0.8338, 0.9971, 0.0571], ["Ga", 0.6638, 0.166, 0.0569], ["Ga", 0.8344, 0.4995, 0.0566], ["Ga", 0.001, 0.8333, 0.0562], ["Ga", 0.0018, 0.3352, 0.0579], ["N", 0.0, 0.5, 0.0705], ["N", 0.1667, 0.8333, 0.0705], ["N", 0.0, 0.0, 0.0705], ["N", 0.1667, 0.3333, 0.0705], ["N", 0.3333, 0.6667, 0.0705], ["N", 0.3333, 0.1667, 0.0705], ["N", 0.5, 0.5, 0.0705], ["N", 0.6667, 0.8333, 0.0705], ["N", 0.5, 0.0, 0.0705], ["N", 0.6667, 0.3333, 0.0705], ["N", 0.8333, 0.6667, 0.0705], ["N", 0.8333, 0.1667, 0.0705], ["Ga", 0.0, 0.5, 0.1131], ["Ga", 0.1667, 0.8333, 0.1131], ["Ga", 0.0, 0.0, 0.1131], ["Ga", 0.1667, 0.3333, 0.1131], ["Ga", 0.3333, 0.6667, 0.1131], ["Ga", 0.3333, 0.1667, 0.1131], ["Ga", 0.5, 0.5, 0.1131], ["Ga", 0.6667, 0.8333, 0.1131], ["Ga", 0.5, 0.0, 0.1131], ["Ga", 0.6667, 0.3333, 0.1131], ["Ga", 0.8333, 0.6667, 0.1131], ["Ga", 0.8333, 0.1667, 0.1131], ["N", 0.1667, 0.6667, 0.1271], ["N", 0.3333, 1.0, 0.1271], ["N", 0.1667, 0.1667, 0.1271], ["N", 0.3333, 0.5, 0.1271], ["N", 0.5, 0.8333, 0.1271], ["N", 0.5, 0.3333, 0.1271], ["N", 0.6667, 0.6667, 0.1271], ["N", 0.8333, 1.0, 0.1271], ["N", 0.6667, 0.1667, 0.1271], ["N", 0.8333, 0.5, 0.1271], ["N", 0.0, 0.8333, 0.1271], ["N", 1.0, 0.3333, 0.1271], ["Ga", 0.1667, 0.6667, 0.1697], ["Ga", 0.3333, 1.0, 0.1697], ["Ga", 0.1667, 0.1667, 0.1697], ["Ga", 0.3333, 0.5, 0.1697], ["Ga", 0.5, 0.8333, 0.1697], ["Ga", 0.5, 0.3333, 0.1697], ["Ga", 0.6667, 0.6667, 0.1697], ["Ga", 0.8333, 1.0, 0.1697], ["Ga", 0.6667, 0.1667, 0.1697], ["Ga", 0.8333, 0.5, 0.1697], ["Ga", 0.0, 0.8333, 0.1697], ["Ga", 1.0, 0.3333, 0.1697], ["N", 0.0, 0.5, 0.1836], ["N", 0.1667, 0.8333, 0.1836], ["N", 0.0, 0.0, 0.1836], ["N", 0.1667, 0.3333, 0.1836], ["N", 0.3333, 0.6667, 0.1836], ["N", 0.3333, 0.1667, 0.1836], ["N", 0.5, 0.5, 0.1836], ["N", 0.6667, 0.8333, 0.1836], ["N", 0.5, 0.0, 0.1836], ["N", 0.6667, 0.3333, 0.1836], ["N", 0.8333, 0.6667, 0.1836], ["N", 0.8333, 0.1667, 0.1836], ["Ga", 0.0, 0.5, 0.2263], ["Ga", 0.1667, 0.8333, 0.2263], ["Ga", 0.0, 0.0, 0.2263], ["Ga", 0.1667, 0.3333, 0.2263], ["Ga", 0.3333, 0.6667, 0.2263], ["Ga", 0.3333, 0.1667, 0.2263], ["Ga", 0.5, 0.5, 0.2263], ["Ga", 0.6667, 0.8333, 0.2263], ["Ga", 0.5, 0.0, 0.2263], ["Ga", 0.6667, 0.3333, 0.2263], ["Ga", 0.8333, 0.6667, 0.2263], ["Ga", 0.8333, 0.1667, 0.2263], ["N", 0.1667, 0.6667, 0.2402], ["N", 0.3333, 1.0, 0.2402], ["N", 0.1667, 0.1667, 0.2402], ["N", 0.3333, 0.5, 0.2402], ["N", 0.5, 0.8333, 0.2402], ["N", 0.5, 0.3333, 0.2402], ["N", 0.6667, 0.6667, 0.2402], ["N", 0.8333, 1.0, 0.2402], ["N", 0.6667, 0.1667, 0.2402], ["N", 0.8333, 0.5, 0.2402], ["N", 0.0, 0.8333, 0.2402], ["N", 1.0, 0.3333, 0.2402], ["H", 0.3333, 1.0, 0.2624], ["H", 0.1667, 0.1667, 0.2624], ["H", 0.3333, 0.5, 0.2624], ["H", 0.5, 0.8333, 0.2624], ["H", 0.6667, 0.6667, 0.2624], ["H", 0.6667, 0.1667, 0.2624], ["H", 0.8333, 0.5, 0.2624], ["H", 0.0, 0.8333, 0.2624], ["H", 1.0, 0.3333, 0.2624], ["O", 0.8095, 0.6378, 0.9635], ["Y", 0.9726, 0.3216, 0.6764], ["O", 0.8547, 0.1432, 0.9184], ["O", 0.7396, 0.5961, 0.9057], ["O", 0.9569, 0.6686, 0.8173], ["O", 0.6645, 0.8225, 0.961], ["O", 0.3492, 0.7041, 0.963], ["Y", 0.629, 0.4421, 0.7988], ["Sm", 0.7043, 0.1461, 0.8039], ["O", 0.8792, 0.1048, 0.6987], ["Y", 0.9294, 0.2931, 0.8806], ["Y", 0.0787, 0.9565, 0.7475], ["Sm", 0.5767, 0.6189, 0.8759], ["O", 0.8048, 0.3787, 0.9019], ["O", 0.3892, 0.5284, 0.7112], ["O", 0.8103, 0.9846, 0.8122], ["O", 0.0218, 0.3851, 0.7238], ["O", 0.2643, 0.9414, 0.7644], ["O", 0.4762, 0.3181, 0.6979], ["O", 0.5188, 0.5244, 0.6516], ["O", 0.5395, 0.8157, 0.8531], ["Sm", 0.4596, 0.912, 0.7479], ["O", 0.0748, 0.1437, 0.7586], ["Y", 0.9056, 0.1727, 0.7434], ["O", 0.0448, 0.7955, 0.8992], ["O", 0.347, 0.1577, 0.9572], ["O", 0.1389, 0.3158, 0.6521], ["Y", 0.508, 0.8166, 0.9297], ["Sm", 0.8673, 0.8849, 0.6835], ["O", 0.0762, 0.9518, 0.8019], ["Sm", 0.1118, 0.6976, 0.6793], ["O", 0.6896, 0.6909, 0.6991], ["Y", 0.6563, 0.0764, 0.6867], ["O", 0.0272, 0.4802, 0.9605], ["O", 0.0215, 0.5021, 0.86], ["O", 0.3041, 0.6371, 0.6513], ["O", 0.7892, 0.3875, 0.7923], ["Sm", 0.9353, 0.5852, 0.9356], ["Y", 0.1005, 0.9717, 0.8615], ["Sm", 0.3438, 0.1046, 0.8034], ["Sm", 0.5134, 0.3641, 0.9378], ["O", 0.4574, 0.279, 0.7746], ["O", 0.7995, 0.1933, 0.6489], ["O", 0.8688, 0.8257, 0.8547], ["O", 0.854, 0.8304, 0.7559], ["O", 0.5444, 0.2025, 0.8287], ["O", 0.5086, 0.122, 0.9014], ["Y", 0.1766, 0.793, 0.8015], ["Y", 0.0033, 0.4831, 0.8107], ["O", 0.2409, 0.6552, 0.8233], ["O", 0.1409, 0.3768, 0.9004], ["Sm", 0.896, 0.6296, 0.8662], ["O", 0.4037, 0.6123, 0.9064], ["O", 0.8549, 0.7027, 0.6517], ["O", 0.9578, 0.2802, 0.7937], ["Sm", 0.249, 0.498, 0.943], ["Y", 0.686, 0.1797, 0.9318], ["Sm", 0.6228, 0.6726, 0.7453], ["Y", 0.2608, 0.6213, 0.871], ["O", 0.1799, 0.8704, 0.6486], ["O", 0.689, 0.8716, 0.6525], ["O", 0.6844, 0.4977, 0.7482], ["O", 0.6867, 0.3385, 0.9598], ["Y", 0.8463, 0.7987, 0.8048], ["O", 0.0919, 0.604, 0.7705], ["O", 0.0029, 0.1442, 0.8614], ["Y", 0.3415, 0.3741, 0.6759], ["O", 0.9875, 0.9838, 0.9589], ["O", 0.3276, 0.2036, 0.6474], ["O", 0.4355, 0.7, 0.7645], ["O", 0.2588, 0.9285, 0.8435], ["O", 0.4732, 0.0622, 0.7124], ["Sm", 0.8154, 0.8, 0.933], ["O", 0.9835, 0.5032, 0.6524], ["O", 0.9291, 0.6373, 0.7078], ["O", 0.6211, 0.6445, 0.7974], ["Sm", 0.4904, 0.7181, 0.6806], ["O", 0.525, 0.0028, 0.9572], ["Y", 0.4662, 0.9714, 0.8584], ["O", 0.4741, 0.9371, 0.8035], ["Sm", 0.8877, 0.488, 0.7428], ["O", 0.3645, 0.5176, 0.8481], ["O", 0.1309, 0.7974, 0.9582], ["O", 0.6855, 0.8356, 0.9009], ["Sm", 0.2393, 0.5554, 0.7397], ["O", 0.5989, 0.8858, 0.7141], ["Sm", 0.6135, 0.3112, 0.871], ["Y", 0.5566, 0.2639, 0.734], ["O", 0.4637, 0.3759, 0.8909], ["O", 0.6841, 0.1221, 0.7555], ["Sm", 0.2668, 0.9587, 0.9248], ["O", 0.7217, 0.1383, 0.8578], ["O", 0.3487, 0.8296, 0.8963], ["O", 0.2421, 0.1852, 0.8343], ["O", 0.4907, 0.015, 0.6528], ["Sm", 0.3226, 0.0516, 0.6785], ["Y", 0.7745, 0.9656, 0.8611], ["Sm", 0.0452, 0.1475, 0.808], ["O", 0.1451, 0.2902, 0.9637], ["Sm", 0.7183, 0.5175, 0.683], ["O", 0.7489, 0.3244, 0.7048], ["Y", 0.4575, 0.7089, 0.8115], ["Y", 0.2638, 0.3123, 0.8709], ["O", 0.1877, 0.1038, 0.9001], ["Y", 0.0534, 0.153, 0.9288], ["O", 0.4511, 0.491, 0.9614], ["O", 0.2826, 0.732, 0.7123], ["O", 0.6775, 0.51, 0.8458], ["O", 0.1014, 0.9684, 0.7005]]}, "definitions": "The barrier for holes is the channel's valence edge less the insulator's, and that for electrons is the insulator's conduction edge less the channel's. By our own rule, the glass's valence edge passes over one filled level for every 20 anions, which in oxides usually puts it 0.2 to 0.7 eV under the highest, and with nitrogen can put it further. Its conduction edge passes over up to as many empty levels that are spread over fewer than ten atoms.", "run_times": ["r²SCAN and HSE06 on the channel's crystal in our DFT code (4 atoms): 11 s on 16 vCPUs (Intel Xeon).", "melt, quench and vibrations of the glass with PET-MAD, 6 runs (95 atoms): 977 to 1,296 s each on 4 vCPUs (AMD EPYC, Intel Xeon).", "r²SCAN relaxation of the glass in our DFT code, 6 runs (95 atoms): 99 to 874 s each on 16 vCPUs (AMD EPYC, Intel Xeon).", "levels of the glass in our DFT code, once with HSE06 and twice with dielectric-dependent PBE0, 6 runs (95 atoms): 330 to 660 s each on 16 vCPUs (Intel Xeon).", "melt and quench of the insulator on the channel with PET-MAD, 10 runs (277 atoms): 821 to 1,346 s each on 16 vCPUs (AMD EPYC).", "r²SCAN relaxation of the stack in our DFT code, 10 runs (367 atoms): 501 to 1,569 s each on 16 vCPUs (AMD EPYC, Intel Xeon)."]}